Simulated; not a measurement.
{"formula": "Pd5CuGe", "space_group": "C2/c", "property": "optical response and colour of a metal", "method": {"name": "r²SCAN", "program": "dft", "known_error": "In our tests on 21 metals, its reflectance near 633 nm missed the measured one by 4 percentage points in the median, but by 19 to 28 in copper, TiN and AuAl₂, and in an earlier test by 38 in VN."}, "notes": ["The spectrum is that of independent particles, without local fields or spin–orbit coupling. The free electrons' damping isn't calculated, but taken as 0.1 eV. The transitions between bands are smeared by 0.1 eV, and their lifetimes, which would smooth peaks and dips, are left out.", "A reflectance is a flat surface's at normal incidence, and the colour is that of its mirror reflection in daylight. They and ε are means over polarisations. The film is free-standing and has that mean ε, and the sunlight is AM1.5G. The sphere is far smaller than the wavelength, and a value for a range is a mean over photon energy.", "The lowest plasmon is taken as the first energy at which ε₁ rises through zero with an ε₂ under 2, or under 5 if that zero is sharp."], "structure": {"cell": {"a": 6.866, "b": 13.151, "c": 4.8, "beta": 107.31}, "sites": [["Pd", "4e", 0, 0.2004, 0.25], ["Pd", "8f", 0.1591, 0.4376, 0.5952], ["Pd", "8f", 0.2223, 0.1447, 0.8402], ["Cu", "4a", 0, 0, 0], ["Ge", "4e", 0, 0.7091, 0.25]], "relaxed_in": "r²SCAN", "starting_structure": "a calculated one from the Alexandria database"}, "values": {"unscreened_plasma_energy_of_free_electrons_eV": 3.94, "least_unscreened_plasma_energy_over_polarisations_eV": 3.39, "polarisation_of_plasmon_and_onset": "in the direction in which the crystal conducts best", "lowest_plasmon_eV": null, "interband_onset_eV": null, "reflectance_percent": {"450 nm": 57, "550 nm": 61, "633 nm": 63, "650 nm": 64}, "permittivity_at_633_nm": {"ε1": -8.4, "ε2": 21}, "interband_ε2": {"0.5 eV": 90, "0.75 eV": 48, "1 eV": 39, "1.25 eV": 35, "1.5 eV": 30, "2 eV": 20, "3 eV": 10, "5 eV": 5.1}, "plasmonic_quality_−ε1/ε2_at_633_nm": 0.4, "colour_CIELAB": {"L*": 83, "a*": 0, "b*": 4, "C*": 4}, "sunlight_absorbed_by_an_opaque_piece_percent": 35, "daylight_through_a_10_nm_film_percent": 23, "width_of_hyperbolic_range_eV": 0.0, "absorption_of_a_small_sphere_in_water_um2_per_um3": {"400 to 700 nm": 18, "700 to 1350 nm": 4.4}, "mean_interband_ε2_from_800_to_2500_nm": 44}, "ground_state": {"method": "r²SCAN", "program": "dft", "energy_above_hull_meV_per_atom": 33, "magnetic_order": "none"}, "notes_on_the_results": {"notes": ["The free electrons' plasma energy is 3.94 eV (4.4 along b, 4.0 nearly perpendicular to the ab plane and 3.4 at 3° from a). The plasmon is given for light polarised in the direction in which the crystal conducts best. That polarisation's ε₁ first rises through zero at 7.66 eV, but with an ε₂ of 3.1 that is too damped to count as a plasmon. With such a loss a zero counts only if its width is under a fifth of its energy, and this one's width is more than that energy. That polarisation has no plasmon up to 24 eV.", "For light polarised in the direction in which the crystal conducts best, the ε₂ of the transitions between bands is already over 1 at 0.3 eV, the lowest energy that is looked at, so no onset is given.", "At 633 nm, depending on the polarisation, the reflectance runs from 62 to 64%, a contrast of 2 points.", "The absorption of a small sphere of it in water has no strong, clear peak between 0.5 and 5 eV, but rises to 86 μm² per μm³ by 5 eV. The sphere's plasmon needs ε₁ near −3.5 and a small ε₂.", "From 6.69 eV to 7.66 eV, ε₁ is negative for one polarisation and positive for another. But to count as hyperbolic it has to be larger in size than ε₂ in both, and no such range is 0.05 eV wide. Within that stretch it comes nearest at 7.03 eV, where ε is −0.56 + 3.5i at 28° from a and 0.46 + 2.9i at 11° from c."]}, "run_times": {"this_property": ["r²SCAN single point with independent-particle optics (14 atoms, 324 k-points, 239 bands, k·p interpolation between the k-points): 3.5 min on 16 vCPUs (Intel Xeon)."]}}